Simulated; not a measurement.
{"material": "amorphous C₄₀H₃₈Si₂₂ at 1.772 g/cm³", "family": "covalent amorphous films", "design": {"base": "C", "second": "Si", "second_percent": 22, "third": "H", "third_percent": 38, "fourth": null, "fourth_percent": 0, "packing": 77}, "nominal_atomic_percent": {"C": 40.0, "H": 38.0, "Si": 22.0}, "method": "One cell of this glass, which learned potentials quenched from the melt and DFT then relaxed. One cell's values scatter about the glass's. Springs hindered gas molecules from forming while it was hot, and where there is Si they also hinder any O from bonding to C or H. The density is an input. So fast a quench leaves far more dangling bonds than a real film has, and the composition may really crystallise or unmix. VASP then calculated the cells in r²SCAN+rVV10 at one k-point, without spin. A cell counts as relaxed if no force is over 0.15 eV/Å. A learned potential proposes how the ions follow a strain or a field, and directions in which it slides are pinned. That can leave one cell's modulus a fifth too high. The moduli are Voigt's averages, an upper bound. Neighbours are counted within 0.4 Å of the sum of their covalent radii but not across four-membered rings, and their means are over the atoms other than hydrogen. The mean bond length averages each kind of bond's median, and leaves out bonds to hydrogen. The formation energy is from the elements' crystals and molecules, whose runs had their own cutoff and k-meshes, with no correction. The electrons' responses are plain r²SCAN's. The spectrum is of independent electrons on a finer mesh, with the empty bands raised by HSE06's shift. The index is at 633 nm, from ε∞ in a finite field, with that spectrum's dispersion. A defect's absorption can pull a cell's index below √ε∞.", "check_against_measurements": {"summary": "Against measurements on deposited films, at their measured densities, this method's mean error, and its root-mean-square error in a change, were: Young's modulus 15% high and 31% (9 cases, and 4 with no value); index 31% high and 76% (10 cases, and 7 with no value); dielectric constant κ 4% low and 23% (13 cases, and 1 with no value). Over amorphous materials of all sorts, they were 1% high and 2% for 50 bond lengths, and 1% high and 13% for 53 coordination numbers. The index did no better than predicting no change. No formation energy or thermal conductivity was compared.", "properties": {"Young's modulus": {"bar": "missed, with an error in a change of 31%, against a bar of 22% and 143% for predicting no change", "least_change_taken_as_resolved": "37%"}, "dielectric constant κ": {"bar": "missed, with an error in a change of 23%, against a bar of 15% and 40% for predicting no change", "least_change_taken_as_resolved": "27%"}, "mean bond length": {"bar": "missed, with an error in a change of 2.7% among films, against a bar of 2% and 22% for predicting no change", "least_change_taken_as_resolved": "4%"}, "mean coordination number": {"bar": "missed, with an error in a change of 13% (15% among films), against a bar of 10% and 69% for predicting no change", "least_change_taken_as_resolved": "17%"}}, "failed": {"refractive index": "an error in a change of 76%, against a bar of 3.5% and 18% for predicting no change"}}, "atoms_in_the_cell": {"C": 54, "H": 52, "Si": 30}, "density_g_per_cm3": 1.772, "youngs_modulus_gpa": 86.439, "mean_coordination": 3.905, "mean_bond_length_angstrom": 1.834, "formation_energy_ev_per_atom": 0.051, "pressure_gpa": -0.638, "static_dielectric_constant": 5.423, "refractive_index": 2.058, "bulk_modulus_gpa": 51.858, "shear_modulus_gpa": 35.362, "electronic_dielectric_constant": 4.153, "hse06_gap_between_levels_at_gamma_ev": 0.749, "failures": [], "structure_from_the_learned_potential": {"cubic_cell_side_angstrom": 11.309, "positions_angstrom": {"C": [[1.837, 7.598, 10.619], [7.019, 1.154, 4.965], [2.95, 0.939, 7.872], [0.303, 4.01, 8.782], [4.22, 5.119, 8.302], [10.039, 2.694, 6.258], [11.037, 8.379, 5.417], [10.511, 8.971, 10.955], [10.452, 10.5, 7.422], [4.415, 2.836, 5.861], [2.191, 7.644, 2.941], [6.711, 2.346, 9.087], [3.368, 6.342, 8.675], [9.208, 7.741, 8.351], [1.828, 10.574, 4.606], [1.552, 1.49, 7.521], [4.215, 6.446, 0.712], [7.704, 7.645, 8.039], [2.617, 4.588, 2.353], [4.067, 4.054, 2.383], [6.734, 4.229, 5.868], [5.987, 1.823, 7.822], [0.101, 5.424, 9.332], [9.785, 6.091, 0.536], [7.261, 7.27, 1.151], [4.564, 9.097, 8.586], [6.995, 4.796, 1.018], [8.072, 6.571, 5.248], [1.039, 7.983, 7.808], [11.231, 3.528, 0.411], [2.681, 7.625, 4.38], [8.73, 4.558, 8.123], [7.687, 5.922, 1.877], [5.151, 7.276, 6.238], [7.822, 4.694, 10.94], [1.367, 10.725, 9.649], [3.493, 3.765, 8.451], [2.083, 8.381, 7.008], [10.394, 1.636, 9.241], [3.91, 3.961, 5.296], [2.063, 2.031, 10.508], [9.196, 5.629, 1.865], [4.544, 0.35, 10.465], [6.979, 1.264, 0.637], [5.067, 8.942, 3.014], [6.643, 4.198, 4.309], [7.715, 7.216, 10.88], [5.766, 5.402, 8.682], [8.683, 6.001, 10.747], [5.083, 8.339, 9.809], [5.351, 6.391, 3.46], [4.699, 3.212, 11.194], [1.174, 6.777, 0.47], [9.79, 3.962, 5.434]], "H": [[4.342, 9.716, 2.753], [2.475, 4.676, 10.751], [2.118, 4.5, 3.324], [5.344, 9.664, 8.068], [2.074, 1.783, 0.268], [10.558, 8.122, 2.269], [0.533, 3.165, 1.229], [10.19, 3.401, 0.7], [4.434, 0.011, 0.194], [9.432, 10.702, 7.766], [7.165, 3.356, 3.856], [10.338, 9.944, 0.12], [5.471, 8.995, 10.597], [7.808, 8.102, 1.612], [2.417, 6.66, 4.832], [9.313, 4.554, 2.053], [1.055, 11.255, 4.958], [8.537, 3.878, 11.107], [7.948, 1.463, 4.485], [6.031, 9.441, 3.166], [7.68, 1.841, 9.148], [2.905, 4.314, 5.591], [8.193, 9.894, 9.883], [7.887, 1.868, 0.647], [2.403, 8.608, 2.466], [10.935, 2.168, 5.927], [9.597, 1.175, 9.826], [6.318, 0.874, 4.178], [9.692, 6.116, 2.712], [10.467, 10.882, 6.396], [8.977, 7.135, 5.015], [1.098, 7.602, 2.958], [4.233, 2.625, 0.685], [5.111, 10.869, 9.979], [3.767, 9.784, 8.858], [1.388, 1.378, 6.444], [7.233, 0.256, 5.546], [6.09, 0.73, 7.797], [7.182, 9.113, 5.728], [10.987, 7.317, 5.155], [9.216, 1.983, 6.134], [7.204, 3.84, 1.514], [2.038, 3.95, 1.69], [6.537, 1.305, 1.635], [2.798, 10.993, 4.875], [7.277, 0.23, 0.451], [10.7, 4.574, 5.424], [9.57, 3.737, 4.386], [1.767, 10.55, 3.517], [3.179, 0.033, 7.306], [10.386, 8.923, 4.73], [4.064, 2.963, 2.41]], "Si": [[3.722, 7.194, 10.38], [8.875, 8.581, 10.034], [0.347, 2.636, 10.166], [6.508, 7.136, 9.367], [0.058, 5.334, 11.235], [1.711, 3.428, 7.768], [8.396, 4.934, 6.252], [4.183, 2.253, 7.592], [6.239, 2.46, 6.072], [4.897, 4.645, 3.859], [3.176, 3.466, 10.238], [5.761, 1.82, 10.621], [0.918, 9.166, 10.218], [10.634, 8.606, 7.278], [3.811, 7.796, 7.483], [7.138, 4.205, 9.181], [1.581, 8.857, 5.307], [4.558, 7.695, 4.435], [10.798, 7.624, 0.891], [7.128, 5.912, 3.714], [5.07, 4.719, 0.908], [2.816, 0.522, 9.695], [1.501, 6.646, 8.984], [9.569, 5.975, 9.014], [0.245, 0.323, 8.48], [7.025, 7.755, 6.349], [5.448, 5.428, 6.788], [5.421, 7.402, 1.865], [2.555, 6.34, 1.662], [10.055, 3.147, 8.086]]}}, "structure_relaxed_by_dft": {"cubic_cell_side_angstrom": 11.309, "positions_angstrom": {"C": [[1.824, 7.627, 10.649], [7.067, 1.178, 4.946], [2.953, 0.907, 7.887], [0.286, 4.033, 8.736], [4.199, 5.124, 8.265], [10.001, 2.695, 6.262], [11.035, 8.373, 5.417], [10.493, 8.979, 11.019], [10.453, 10.522, 7.413], [4.392, 2.77, 5.795], [2.165, 7.56, 2.972], [6.719, 2.346, 9.055], [3.364, 6.344, 8.68], [9.245, 7.764, 8.358], [1.814, 10.567, 4.568], [1.543, 1.472, 7.54], [4.208, 6.429, 0.709], [7.694, 7.67, 8.044], [2.641, 4.496, 2.271], [4.11, 4.004, 2.365], [6.727, 4.262, 5.886], [5.986, 1.831, 7.791], [0.102, 5.44, 9.335], [9.77, 6.085, 0.54], [7.263, 7.277, 1.156], [4.554, 9.12, 8.606], [7.008, 4.796, 1.01], [8.072, 6.598, 5.233], [1.056, 7.973, 7.78], [11.218, 3.524, 0.416], [2.676, 7.606, 4.403], [8.728, 4.573, 8.127], [7.686, 5.921, 1.872], [5.177, 7.295, 6.24], [7.829, 4.694, 10.936], [1.338, 10.738, 9.684], [3.48, 3.758, 8.376], [2.104, 8.389, 6.996], [10.357, 1.655, 9.263], [3.889, 3.923, 5.286], [2.074, 2.042, 10.506], [9.191, 5.61, 1.869], [4.537, 0.364, 10.51], [6.997, 1.296, 0.616], [5.064, 8.927, 3.026], [6.655, 4.199, 4.307], [7.708, 7.226, 10.893], [5.767, 5.417, 8.677], [8.669, 6.012, 10.749], [5.075, 8.35, 9.823], [5.335, 6.368, 3.459], [4.712, 3.243, 11.134], [1.163, 6.765, 0.502], [9.793, 3.984, 5.45]], "H": [[4.369, 9.729, 2.757], [2.484, 4.718, 10.668], [2.079, 4.317, 3.199], [5.333, 9.704, 8.096], [2.099, 1.817, 0.275], [10.559, 8.082, 2.328], [0.497, 3.154, 1.253], [10.165, 3.406, 0.686], [4.401, 0.132, 0.272], [9.42, 10.714, 7.741], [7.204, 3.358, 3.885], [10.279, 9.928, 0.219], [5.5, 8.99, 10.613], [7.799, 8.111, 1.642], [2.436, 6.646, 4.898], [9.298, 4.522, 2.025], [1.057, 11.264, 4.937], [8.555, 3.876, 11.083], [7.978, 1.507, 4.439], [6.05, 9.39, 3.181], [7.707, 1.862, 9.102], [2.915, 4.317, 5.626], [8.22, 9.92, 9.858], [7.889, 1.929, 0.653], [2.291, 8.532, 2.469], [10.875, 2.125, 5.934], [9.573, 1.162, 9.847], [6.359, 0.862, 4.171], [9.7, 6.07, 2.73], [10.494, 10.915, 6.386], [8.975, 7.148, 4.956], [1.074, 7.432, 3.015], [4.212, 2.654, 0.609], [5.092, 10.826, 10.107], [3.737, 9.793, 8.88], [1.364, 1.376, 6.46], [7.315, 0.295, 5.543], [6.058, 0.73, 7.756], [7.194, 9.142, 5.684], [10.989, 7.303, 5.163], [9.146, 2.018, 6.133], [7.191, 3.837, 1.523], [2.139, 3.903, 1.504], [6.543, 1.287, 1.613], [2.802, 10.982, 4.798], [7.329, 0.273, 0.399], [10.71, 4.596, 5.475], [9.595, 3.785, 4.388], [1.713, 10.531, 3.477], [3.166, 11.298, 7.326], [10.375, 8.908, 4.726], [4.144, 2.906, 2.382]], "Si": [[3.721, 7.203, 10.388], [8.876, 8.59, 10.029], [0.339, 2.625, 10.182], [6.513, 7.15, 9.357], [0.051, 5.332, 11.233], [1.713, 3.351, 7.896], [8.394, 4.973, 6.256], [4.173, 2.215, 7.534], [6.241, 2.48, 6.034], [4.903, 4.612, 3.863], [3.184, 3.489, 10.202], [5.776, 1.829, 10.595], [0.9, 9.209, 10.339], [10.634, 8.625, 7.284], [3.833, 7.807, 7.491], [7.134, 4.224, 9.172], [1.577, 8.857, 5.303], [4.562, 7.676, 4.446], [10.775, 7.611, 0.93], [7.126, 5.916, 3.72], [5.091, 4.722, 0.89], [2.819, 0.511, 9.713], [1.508, 6.671, 8.998], [9.558, 6.007, 9.006], [0.211, 0.338, 8.501], [7.055, 7.798, 6.356], [5.46, 5.462, 6.818], [5.408, 7.383, 1.866], [2.565, 6.289, 1.665], [10.019, 3.159, 8.088]]}}, "run_times": ["melt and quenches on learned NEPs in LAMMPS, and an anneal on PET-MAD-S 1.6, 6 runs (136 to 137 atoms): 3,823 to 8,190 s each on 4 vCPUs (AMD EPYC, Intel Xeon).", "r²SCAN+rVV10 relaxation in VASP, 5 runs (136 to 137 atoms): 522 to 970 s each on 16 vCPUs (AMD EPYC, Intel Xeon).", "r²SCAN response to a field in VASP, 3 runs (136 to 137 atoms): 907 to 3,035 s each on 16 vCPUs (AMD EPYC, Intel Xeon).", "r²SCAN response to a field in VASP (again, by damped steps, as the Born charges had missed their sum rule) (136 atoms): 4,760 s on 16 vCPUs (AMD EPYC).", "r²SCAN+rVV10 force constants in VASP, 2 runs (136 to 137 atoms): 509 to 549 s each on 16 vCPUs (Intel Xeon).", "r²SCAN+rVV10 elastic constants in VASP, 5 runs (136 to 137 atoms): 854 to 1,766 s each on 16 vCPUs (AMD EPYC, Intel Xeon).", "HSE06 levels in VASP, 3 runs (136 to 137 atoms): 99 to 126 s each on 16 vCPUs (AMD EPYC, Intel Xeon).", "r²SCAN optical spectrum in VASP, 3 runs (136 to 137 atoms): 371 to 859 s each on 16 vCPUs (AMD EPYC, Intel Xeon).", "r²SCAN+rVV10 force constants in VASP, with no result: 451 s on 16 vCPUs (AMD EPYC)."]}